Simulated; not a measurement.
{"formula": "GeS", "space_group": "Imm2", "property": "effective masses", "method": {"name": "r²SCAN+rVV10 without spin–orbit coupling or phonons, as the bare bands' conductivity masses, averaged over each edge's carriers at 300 K", "program": "The DFT code and BoltzTraP2 26.3.1"}, "notes": ["The layers lie in the ac plane.", "A carrier's mass is the harmonic mean over directions.", "The distance to the next band is the least at one k-point, among the states within 0.1 eV of the edge.", "Coordinates of k are in the reciprocal axes of the conventional cell."], "caution": "Some of these results are doubtful; see the notes after them.", "structure": {"cell": {"a": 3.564, "b": 12.023, "c": 4.46}, "sites": [["Ge", "4d", 0, 0.1433, 0], ["S", "4d", 0, 0.3379, 0.136]], "relaxed_in": "r²SCAN+rVV10", "starting_structure": "a calculated one from the Alexandria database"}, "values": {"electron_mass_mₑ": 0.29, "electron_masses_by_direction_mₑ": {"along b": 0.15, "along c": 0.38, "along a": 1.2}, "electron_mass_within_layers_mₑ": 0.57, "electron_density_of_states_mass_mₑ": 0.4, "effective_density_of_conduction_states_at_300_K_per_cm3": 6.3e+18, "conduction_bottom_at": "zone-boundary point k = (0, 1, 0)", "distance_to_the_next_conduction_band_eV": 2.18, "hole_mass_mₑ": 0.59, "hole_masses_by_direction_mₑ": {"along c": 0.4, "along b": 0.54, "along a": 1.3}, "hole_mass_within_layers_mₑ": 0.62, "hole_density_of_states_mass_mₑ": 1.4, "effective_density_of_valence_states_at_300_K_per_cm3": 4.3e+19, "valence_top_at": "Γ", "distance_to_the_next_valence_band_eV": 1.39}, "measured": ["Measured on GeS (orthorhombic layered, Pnma): hole mass 1.59 m_e (along b, 77 K, ARPES).", "Measured on GeS (orthorhombic layered, Pnma): hole mass 2.44 m_e (along c, 77 K, ARPES)."], "ground_state": {"method": "r²SCAN+rVV10", "program": "dft", "energy_above_hull_meV_per_atom": 80, "magnetic_order": "none"}, "notes_on_the_results": {"notes": ["HSE06 puts the valence top near k = (0, 0.96, 0.4), so the holes' masses may differ from these.", "The gap of these bands, 0.46 eV, is well under HSE06's with spin–orbit coupling, 0.87, so a light band's mass is probably too light.", "The remaining notes are on the crystal's structure and ground state.", "Another structure of this formula, a measured one (COD 2107064) in space group Pnma, lies 60 meV per atom below the crystal.", "In r²SCAN+rVV10, a gap as narrow as this crystal's is often half the real one, or less."], "on_the_method": {"known_error": "These bands' gap is far from HSE06's, which our tests don't cover, and a light band's mass can then be off by a factor of two or more."}}, "run_times": {"this_property": ["r²SCAN+rVV10 single point with band energies, 5 runs (4 atoms, 240 k-points): from 12 s (bands at 110 k-points) to 19 s (bands at 292 k-points) on 4 vCPUs (AMD EPYC), summing to 76 s.", "BoltzTraP2, band interpolation and Boltzmann transport (4 atoms, 2 bands, 616 irreducible k-points): 6 s on 4 vCPUs (Intel Xeon).", "Together these used 5.5 vCPU-minutes."]}}